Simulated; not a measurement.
{"formula": "Cs2HgSn3S8", "space_group": "P2_12_12_1", "property": "relaxed structure and ground state", "method": {"name": "PBE", "program": "dft", "in_general": "The crystal is relaxed with density functional theory in a plane-wave PAW code, using PBE, a GGA functional, with spin. DFT starts from a learned potential's guess (PET-MAD or PET-OMat) where that lies near the starting structure, and from the starting structure too where the guess goes far. A few collinear magnetic orders are tried wherever a moment survives, and the relaxation keeps the starting symmetry unless such an order lowers it. All this is at 0 K, for perfectly ordered crystals, without zero-point energy, spin–orbit coupling, a Hubbard U or long-range dispersion forces."}, "structure": {"cell": {"a": 7.897, "b": 13.55, "c": 18.247}, "sites": [["Cs", "4a", 0.2334, 0.2076, 0.1577], ["Cs", "4a", 0.2441, 0.1438, 0.558], ["Hg", "4a", 0.0297, 1.0014, 0.3512], ["Sn", "4a", 0.0195, 0.4774, 0.6511], ["Sn", "4a", 0.2314, 0.4425, 0.9829], ["Sn", "4a", 0.2285, 0.4533, 0.3183], ["S", "4a", -0.0065, 0.0904, 0.742], ["S", "4a", 0.01, 0.5985, 0.5492], ["S", "4a", 0.0221, 0.8898, 0.2348], ["S", "4a", 0.0277, 0.8878, 0.466], ["S", "4a", 0.2251, 0.8739, 0.8533], ["S", "4a", 0.2302, 0.62, 0.154], ["S", "4a", 0.2389, 0.6167, 0.9433], ["S", "4a", 0.2303, 0.6262, 0.359]], "relaxed_in": "PBE", "starting_structure": "a measured one from the Crystallography Open Database", "before_relaxation": {"space_group": "P2_12_12_1", "cell": {"a": 7.667, "b": 12.341, "c": 17.901}, "sites": [["Cs", "4a", 0.2379, 0.1837, 0.1593], ["Cs", "4a", 0.2458, 0.1368, 0.5541], ["Hg", "4a", 0.0301, 0.9951, 0.3503], ["Sn", "4a", 0.0148, 0.4811, 0.6516], ["Sn", "4a", 0.231, 0.4269, 0.9842], ["Sn", "4a", 0.2344, 0.4534, 0.3196], ["S", "4a", 0.0041, 0.0988, 0.7388], ["S", "4a", 0.0041, 0.6121, 0.5509], ["S", "4a", 0.0246, 0.8854, 0.2294], ["S", "4a", 0.0326, 0.871, 0.4628], ["S", "4a", 0.2288, 0.8666, 0.854], ["S", "4a", 0.231, 0.6222, 0.1593], ["S", "4a", 0.2383, 0.6161, 0.9473], ["S", "4a", 0.2402, 0.6425, 0.3586]]}}, "values": {"volume_Å3_per_atom": 34.86, "density_g_per_cm3": 3.67, "formation_energy_eV_per_atom": -0.625, "band_gap_eV": 1.79, "least_direct_gap_eV": 1.79, "magnetic_order": "none"}, "measured": ["Measured at an unlisted temperature: a = 7.667 Å, b = 12.341 Å and c = 17.901 Å (Morris et al., Chemistry of Materials, 2013; COD 4001814). The relaxed volume is 15.3% larger. In the measured cell, the relaxed fractional coordinates put every atom within 0.30 Å of its measured place. One Cs atom's nearest Cs in the measured crystal lies at 4.38 Å, and in the relaxed one those two lie 5.10 Å apart. Either the calculation or the measurement may be at fault, since published coordinates are often much less sure than the cell."], "notes_on_the_results": {"notes": ["Relaxed Cs₂HgSn₃S₈: space group P2_12_12_1, 56 atoms in the primitive cell, 34.86 Å³ per atom, 3.67 g/cm³", "Neighbours: Cs1 has 9 S at 3.74 to 4.49 Å, 2 Sn at 4.44 and 4.51 Å and 1 Hg at 4.49 Å [2 more S at 4.83 Å]. Cs2 has 9 S at 3.65 to 4.36 Å [1 more S at 5.10 Å]. Hg has 4 S (1 at 2.57, 1 at 2.60 and 2 at 2.61 Å) [HgS₄ tetrahedron, angles 101 to 114°]. Sn1, Sn2 and Sn3 have 4 S at 2.37 to 2.48 Å [SnS₄ tetrahedron, angles 95 to 118°]. S1 has 2 Sn at 2.44 and 2.48 Å (100° apart) and 2 Cs at 3.88 and 3.96 Å. S2 has 2 Sn at 2.44 and 2.48 Å (101° apart) and 3 Cs (1 at 3.86, 1 at 4.36 and 1 at 4.49 Å). S3 and S5 have 1 Sn at 2.37 to 2.39 Å, 1 Hg at 2.57 to 2.61 Å (Sn–S–Hg 98 to 103°) and 2 Cs at 3.74 to 3.75 Å. S4 has 1 Sn at 2.37 Å, 1 Hg at 2.60 Å (Sn–S–Hg 98°) and 3 Cs (1 at 3.91, 1 at 4.18 and 1 at 4.22 Å). S6 has 1 Sn at 2.38 Å, 1 Hg at 2.61 Å (Sn–S–Hg 108°) and 1 Cs at 3.65 Å. S7 has 2 Sn at 2.47 and 2.48 Å (85° apart) and 3 Cs (1 at 3.83, 1 at 3.86 and 1 at 4.10 Å). S8 has 2 Sn at 2.46 Å (85° apart) and 2 Cs at 3.84 and 4.39 Å. The shortest Sn–Sn distance is 3.33 Å and Hg–Sn 3.75 Å.", "Formation energy: −0.625 eV per atom, from bcc Cs (space group Im-3m), bcc Hg (space group Im-3m; PBE puts this form 12 meV per atom lower than α-Hg), grey Sn (space group Fd-3m) and orthorhombic S₈ (space group Fddd).", "Magnetism: no moments survive from a start with parallel spins.", "Band gap (PBE): 1.79 eV, direct, at Γ. The valence bands are as high at a point near k = (0.33, 0, 0), to within 0.01 eV. Here k is in the reciprocal axes of the conventional cell."]}, "run_times": {"this_calculation": ["The learned potential PET-MAD, first guess at the structure, which DFT may not use (56 atoms): 11 s on 4 vCPUs (Intel Xeon).", "PBE single point, 2 runs (56 atoms): 34 s (24 k-points) and 42 s (6 k-points, spin-polarised) on 16 vCPUs (AMD EPYC).", "PBE relaxation, 2 runs (56 atoms, 6 k-points): 26 s (2 steps) and 63 s (10 steps) on 16 vCPUs (Intel Xeon).", "PBE single point with band energies, 2 runs (56 atoms, 6 k-points): 62 s (bands at 19 k-points) and 2.6 min (bands at 31 k-points) on 16 vCPUs.", "Together these used 1.7 vCPU-hours."]}}